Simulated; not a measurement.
{"fragment": "SiClI2", "formula": "SiClI2", "face": "tetragonal WSi₂(112)", "about": "Part of a network of reactions for the thermal atomic layer deposition of WSi2 on itself. The slab was cut from the crystal at rev-vdW-DF2's lattice (a = 3.226, c = 7.858 Å), and is 8.4 Å thick, with its lowest 57% of atoms held and Si outermost. In rev-vdW-DF2 it had the lowest surface energy of 19 endings of 9 low-index faces that aren't polar, each in its smallest cell, at chemical potentials midway between those of the film's equilibria with its two neighbouring solids. In rev-vdW-DF2's tests of this slab with Cl, CO and an adatom, a finer k-mesh than the energies' moved an energy of adsorption by up to 0.005 eV (0.3%), a wider cell (where the site was the same) by 0.04 eV (2.4%), and more held layers by 0.09 eV (5.5%), where the percentages are of those energies' mean size. Its outer atoms shift off their symmetric places, in patterns that lie within 0.02 eV a cell of one another. The film is taken to be this form of the crystal, though it may grow in another, or be amorphous.", "method": "Plane-wave PAW DFT. rev-vdW-DF2 made the structures and vibrations, from starts that learned potentials proposed, and r²SCAN+rVV10, optB88-vdW and RPBE are single points on those structures. optB88-vdW is close kin to rev-vdW-DF2, so their agreement shows little, and RPBE has no dispersion, so it binds large fragments too weakly. A star marks what is adsorbed. Each fragment is alone in its cell on a clean face, where a film that grows is crowded and rough. Energies are electronic, with no zero-point energy unless they say so. The slab is W24Si60, with its lowest 48 atoms held, in a cell of 1.24 nm² by 25 Å, with a dipole correction. Its k-mesh is 2×2 shifted for structures and 3×3 for energies, which are extrapolated from a Gaussian smearing of 0.2 eV. Each energy had a search for lower electronic states. rev-vdW-DF2's also tested for a magnet, and the other methods have spin only where it found one. Free molecules and solids were relaxed in rev-vdW-DF2 too, in cells and meshes of their own, and each method has one cutoff for them and the slab. Atoms count as bonded within 1.22 times the sum of their covalent radii plus 0.1 Å, and hollows of different stacking aren't told apart. Wavenumbers are with the slab held still, so by the reduced mass the stretch of a bond to one of its atoms is too low, by up to about half where that atom is much the lighter.", "search": "The learned potential PET-MAD relaxed 112 starts, which were made by docking it at random sites. It then tried 64 changes to the lowest. Another learned potential relaxed 144 more starts. DFT relaxed 5 of the proposed structures.", "known_errors": ["Against 9 binding energies of H, O and small molecules on Ru, Rh and Ir, derived from measurements, the mean absolute error was 0.33 eV (29% of the mean size) in rev-vdW-DF2, 0.49 (43%) in r²SCAN+rVV10, 0.33 (29%) in optB88-vdW and 0.29 (25%) in RPBE. In rev-vdW-DF2, all of them were too strong. RPBE's error is mostly that of NH₃ and two alkanes, which it binds too weakly or not at all. In rev-vdW-DF2, 7 differences between them of over 0.2 eV (0.61 on average) were 25% off, and 100% had the right sign. So rev-vdW-DF2 missed our pass mark (0.2 eV and 25%, with differences under 50% off and 85% right in sign). Trends between faces are barely tested. No measured case had a halogen, a precursor or a large ligand, or was on Mo or a compound.", "A random 75 early fragments were searched again, about three times as hard and from another seed. In rev-vdW-DF2 that found a state over 0.1 eV lower (3% of a mean formation energy) in 6 of them, by at most 0.8 eV. The larger ones among them had had about 50 to 65 starts on PET-MAD, where later ones have 112."], "first_starts_that_became_something_else_on_PET-MAD": {"SiClI* + I*": 26, "SiI2* + Cl*": 8, "Cl* + 2 I* + Si*": 3, "SiI* + Cl* + I*": 2}, "formation_energy_eV": {"reaction": "HCl(g) + SiH4(g) + 2 HI(g) → SiClI2* + 3.5 H2(g)", "rev-vdW-DF2": -3.58, "r²SCAN+rVV10": -3.73, "optB88-vdW": -3.72, "RPBE": -2.47, "range": "1.26 eV, 37% of their mean size (0.15 eV without RPBE)", "signs": "agree"}, "in_rev-vdW-DF2": {"bonded": "Si to 1 Si", "bonds_to_the_slab_Å": {"Si2–Si(s)": [2.34]}, "own_bonds_Å": {"Cl1–Si2": 2.07, "Si2–I3": 2.48, "Si2–I4": 2.48}, "bader_charge_e": -0.26, "bader_charges_e": {"Cl1": -0.73, "Si2": 1.35, "I3": -0.44, "I4": -0.45}, "work_function_eV": {"clean": 4.63, "with_it": 4.92}, "largest_move_of_a_slab_atom_Å": 0.06, "wavenumbers_cm-1": "10 16 17 46 49 80 97 112 182 360 369 511", "poses_and_their_eV_above_it_on_the_structures_mesh": [["Si to 1 Si", 0.0], ["Si to 1 Si", 0.02], ["Cl to 1 Si; Si to 2 Si and 1 W; I to 1 Si", 0.2]], "structure_Å": "Cl1 0.00 0.00 3.36; Si2 1.10 1.46 2.39; I3 0.24 3.69 3.07; I4 3.47 1.23 3.09; Si(s) 1.05 1.34 0.05"}, "run_times": ["a search for a fragment's poses with the learned potential PET-MAD (88 atoms): 492 s on 16 vCPUs (Intel Xeon).", "relaxations with a learned potential, and not DFT (88 atoms): 22 s on one shared H100.", "rev-vdW-DF2 relaxation of a slab, 6 runs (84 to 88 atoms): 26 to 291 s each on 16 vCPUs (AMD EPYC, Intel Xeon).", "rev-vdW-DF2 single point on a slab, with a search for lower electronic states, 3 runs (84 to 88 atoms): 16 to 284 s each on 16 vCPUs (AMD EPYC).", "r²SCAN+rVV10 single point on a slab, with a search for lower electronic states, 2 runs (84 to 88 atoms): 82 to 131 s each on 16 vCPUs (AMD EPYC, Intel Xeon).", "optB88-vdW single point on a slab, with a search for lower electronic states, 2 runs (84 to 88 atoms): 29 to 83 s each on 16 vCPUs (AMD EPYC, Intel Xeon).", "RPBE single point on a slab, with a search for lower electronic states, 2 runs (84 to 88 atoms): 19 to 49 s each on 16 vCPUs (AMD EPYC, Intel Xeon).", "rev-vdW-DF2 force constants of an adsorbate by finite differences in the DFT code (88 atoms): 846 s on 16 vCPUs (Intel Xeon)."]}